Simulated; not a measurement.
{"formula": "CdIn4As4S", "space_group": "R3m", "property": "point defect", "of": {"defect": "As on S's site"}, "method": {"name": "DD-RSH-CAM supercell at one k-point, with the atoms held where r²SCAN+rVV10 left them after a search in PBEsol, and corrected for its size", "program": "VASP 6.6.1, with our DFT code for the band gap and the permittivities, and pydefect 0.10.1 for the correction", "known_error": "This sort of defect wasn't checked systematically, but donors' levels deeper than 0.1 eV were 0.4 eV from measured ones on average, and anion vacancies' 0.2 eV."}, "notes": ["Those differ slightly, which adds to the error of any difference between the runs, and can by itself fail a check.", "Only the nearest neighbours are listed, so longer bonds may be left out.", "A shallow level's depth isn't the hybrid's own, since the model takes its mass and permittivity from the study in r²SCAN."], "caution": "Some of these results are doubtful; see the notes after them.", "values": {"host_band_gap_eV": 0.56, "stable_charges": [0, -1], "transition_levels": [{"charges": "0/-1", "above_valence_band_eV": 0.04, "below_conduction_band_eV": 0.52, "kind": "shallow acceptor"}]}, "structure": {"cell": {"a": 4.275, "c": 52.262}, "sites": [["Cd", "3a", 0, 0, 0], ["In", "3a", 0, 0, 0.1996], ["In", "3a", 0, 0, 0.3983], ["In", "3a", 0, 0, 0.6003], ["In", "3a", 0, 0, 0.7988], ["As", "3a", 0, 0, 0.1489], ["As", "3a", 0, 0, 0.5496], ["As", "3a", 0, 0, 0.7481], ["As", "3a", 0, 0, 0.9504], ["S", "3a", 0, 0, 0.3504]], "relaxed_in": "r²SCAN+rVV10", "starting_structure": "a calculated one from the Materials Project"}, "ground_state": {"method": "r²SCAN+rVV10", "program": "our DFT code", "energy_above_hull_meV_per_atom": 13, "magnetic_order": "none"}, "notes_on_the_results": {"notes": ["Charges from +1 to −1 were calculated, in a supercell of 70 atoms whose images lie 11.3 Å apart. There, at one mean-value k-point, away from Γ, VASP relaxed ten defect structures with PBEsol, and then, with r²SCAN+rVV10, the best at each charge that the defect held. A relaxation stops, often at its first step in the second functional, once it is predicted to gain under 4 meV more in the first or 8 meV in the second, and that gain is counted. One that runs out of steps may have up to 50 meV left. The size correction (after Kumagai and Oba) uses a static permittivity of 12.6 to 12.9 by axis, from our DFT code's perturbation theory with r²SCAN. That functional gives this crystal a direct gap of only 0.19 eV, so the permittivity is a rough one, from a coarse k-mesh that avoids the points of high symmetry.", "VASP then ran DD-RSH-CAM on two of the defect's structures and on the perfect cell, with the atoms held. Those are the states that were stable in r²SCAN or might become so, and the hybrid hasn't tested any other charge. The valence-band top is the perfect cell's highest level, moved by r²SCAN's step from its k-point to the true top, and the gap of 0.6 eV is DD-RSH-CAM's by our DFT code. DD-RSH-CAM's share of exact exchange falls from 100% at short range to 8% at long range, which is the inverse of the crystal's electronic permittivity, and is half way between at 0.4 Å.", "As the Fermi level rises through the gap, the defect's charge goes from 0 to −1. (0/−1) is shallow: no deeper state of its hole was found, and a hydrogen-like model with a calculated band mass of 0.44 free-electron masses binds it by roughly 0.036 eV. No positive state was found to be stable in the gap.", "Counting from the valence-band top, the study from r²SCAN+rVV10's energies, in HSE06's gap of 0.5 eV, has (0/−1) shallow, about 0.036 eV from the valence-band top by a hydrogen-like model.", "At a charge of −1, it has 1 In at 2.52 Å and 3 Cd at 2.60 Å, where S had 1 In at 2.51 Å and 3 Cd at 2.62 Å.", "In DD-RSH-CAM some of the charge is in a band at a charge of 0, so that state is left out.", "These further numbers aren't settled. A state at a charge of 0 isn't counted, since some of the charge is in a band. If it is counted, then by DD-RSH-CAM's own states, at 0 and −1, (0/−1) lies 0.09 eV above the valence-band top. The energy of so spread a hole depends on the cell. At its one k-point, the perfect crystal's highest filled level lies 0.20 eV below the valence-band top, and the hole gains up to 0.13 eV by exchange with itself.", "The remaining notes are on the crystal's structure and ground state.", "In r²SCAN+rVV10, a gap as narrow as this crystal's is often half the real one, or less."]}, "run_times": {"this_property": ["Our DFT code, r²SCAN DFPT permittivity and Born charges with their ground state (10 atoms, 169 k-points, 1,352-point k-mesh for the density and further k-points of its own for the field's response): 3.3 min on 16 vCPUs (AMD EPYC).", "Our DFT code, RPA@r²SCAN dielectric matrix at one q-point with its ground state (10 atoms, 4 k-points, 1,150 empty bands, 150 eV screening cutoff): 37 s on 16 vCPUs (AMD EPYC).", "Our DFT code, DD-RSH-CAM single point (10 atoms, 64 k-points): 84 s on 16 vCPUs (Intel Xeon 6975P-C).", "Our DFT code, DD-RSH-CAM's screened stand-in single point with band energies (10 atoms, 64 k-points, bands at 3 k-points): 1.9 min on 16 vCPUs (AMD EPYC).", "Our DFT code, r²SCAN single point, 2 runs (10 atoms): 8 s (49 k-points) and 16 s (169 k-points) on 4 vCPUs (AMD EPYC).", "Our DFT code, r²SCAN single point with band energies, 4 runs (10 atoms, 100 k-points): from 12 s (bands at 8 k-points) to 32 s (bands at 55 k-points) on 4 vCPUs, summing to 70 s.", "Our DFT code, HSE06 single point (10 atoms, 64 k-points): 59 s on 16 vCPUs (AMD EPYC).", "Our DFT code, HSE06 single point with band energies (10 atoms, 64 k-points, bands at 3 k-points): 1.8 min on 16 vCPUs (AMD EPYC).", "Our DFT code, r²SCAN DFPT permittivity and Born charges with their ground state (10 atoms, 25 k-points): 3.0 min on 4 vCPUs (AMD EPYC 9R45).", "Our DFT code, r²SCAN DFPT Γ-point phonons with their ground state (10 atoms, 25 k-points): 42 min on 4 vCPUs (Intel Xeon 6975P-C).", "pydefect, finite-size charge corrections, 10 runs: 2 to 3 s each on 4 vCPUs (AMD EPYC), summing to 22 s.", "Its runs, timed or not, include those on the perfect crystal, and the semilocal search for the defect's structures."]}}